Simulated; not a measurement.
{"property": "binding energies and charge levels of a defect pair", "host": "wurtzite ZnO", "formula": "ZnO", "space_group": "P6_3mc", "defect": "N on a site of O next to N on a site of O", "symbol": "N_O–N_O", "method": "The defects' values and the gaps are calculated by DFT, and not measured. The main ones are the hybrid HSE06's, with PBE0's and r²SCAN's beside them where those were obtained. The program is the DFT code (and for some runs version 0.2.0), a plane-wave PAW code, at 420 eV, with one mean-value k-point in each supercell. In every functional the cell is held at r²SCAN's lattice, and the host's sites and the distances between them are r²SCAN's. At each charge r²SCAN relaxed many starts in the small cell (sites, bonds made or broken, spins and random moves), and the best of those in the main cell. HSE06 then relaxed the best few at the charges that might be stable, with further starts where a carrier might settle on one atom. PBE0, whose gap is wider, relaxed HSE06's lowest states again. Charged cells have Kumagai and Oba's correction (Phys. Rev. B 89, 195205), by our own code, with the static permittivity. Band edges are the perfect crystal's in the same functional, a hybrid's from a coarse mesh plus r²SCAN's change to a fine one, and they aren't shifted to the measured gap. As a check of the size, r²SCAN's lowest structures were relaxed again in the large cell. There is no spin–orbit coupling, dispersion term or vibrational energy. Each run's spin is collinear and fixed. Open shells with no net spin were tried only on dangling bonds in a covalent crystal, or where some moments had turned over by themselves. Holes on separate anions were mostly tried only with parallel spins, so their net spin is undecided.", "known_error": "Against 60 measured levels of pairs, most of them in Si and none a deep one in an oxide, this method's HSE06 missed by 0.09 eV on average and by at most 0.42, so close levels or spins may be in the wrong order, and 14 of the 60 came out metastable or at or beyond a band's edge. Against 18 measured binding energies HSE06 missed by 0.21 eV on average and by at most 0.74, nearly always binding too strongly. Other functionals' values weren't checked against measurements. Levels in wide-gap oxides and nitrides are probably less sure, since they move with the share of exact exchange. The large cell moved about 95% of r²SCAN's levels and bindings by 0.09 eV or less, though it tends to move a layered host's further. Searching 61 defects again, with three times the random moves, found a lower state in HSE06 for 5 of them, by 0.2 to 0.5 eV, and at 7 of 183 stable charges.", "definitions": "The two parts are nearest neighbours of their kinds of site, and an interstitial lies beside its partner or on an atom beside it. A binding energy is the separate parts' energy less the pair's, so it's positive where they attract. At a fixed charge the parts share it in the cheapest way that their counted states allow, which may leave a hole (h⁺) or an electron (e⁻) to the crystal. At a given Fermi level each has its own stable charge, and electrons come and go at that level. A neutral defect is the lowest of its neutral state and its charged ones with their carriers given to the crystal, at the band's edge or self-trapped. Each charge has the lowest sites, shape and spin that were found for it, so a level may join states on unlike sites. Levels are thermodynamic. Stable charges, structures and unlabelled values are HSE06's. A level at or just beyond an edge is of a localised state, and may lie inside the real gap, above all where HSE06's is too narrow. Another functional's values are for the same charges, from its own valence band, and may lie outside its own gap. They're left out where no such state was obtained in it, or its lowest isn't counted. A state isn't counted if a carrier has over 30% of its weight spread on the far half of the atoms, so shallow, hydrogen-like levels are missing, and such a donor or acceptor shows as charged across the gap. Nor is one in which the host breaks down at an extreme charge, by joining its anions with more holes than the parts bring or by further atoms leaving their sites, though most that have a milder charge's shape do count, as do most pairs with v_O at +2. Such states weren't searched in full. A state's energy is its cell's less the perfect cell's, with its electrons exchanged at the valence band's top and no reservoir for its atoms. Its nearest atoms are in Å from its middle. An atom's moment is the spin in its share of the cell, which can be a neighbour's dangling bond's. A small v is a vacancy.", "notes_with_values_in_HSE06_unless_they_name_another_method": ["Some of these results are doubtful; see the notes after them."], "band_gap_eV": {"HSE06": 2.53, "PBE0": 3.21, "r2SCAN": 1.24}, "binding_energies": {"at_fixed_charge": [{"reaction": "N_O(0) + N_O(+3) → N_O–N_O(+3)", "binding_eV": {"HSE06": 3.73, "PBE0": 3.75, "r2SCAN": 3.5, "r2SCAN_in_the_large_cell": 3.53}}, {"reaction": "N_O(+1) + N_O(+1) → N_O–N_O(+2)", "binding_eV": {"HSE06": 3.7, "PBE0": 3.72, "r2SCAN": 2.25, "r2SCAN_in_the_large_cell": 2.25}}, {"reaction": "N_O(-1) + N_O(0) → N_O–N_O(-1)", "binding_eV": {"HSE06": 0.39, "PBE0": 0.38, "r2SCAN": 0.41, "r2SCAN_in_the_large_cell": 0.38}}, {"reaction": "N_O(-1) + N_O(-1) → N_O–N_O(-2)", "binding_eV": {"HSE06": -0.47, "PBE0": -0.47, "r2SCAN": -0.44, "r2SCAN_in_the_large_cell": -0.44}}], "by_fermi_level_in_HSE06": [{"fermi_level": "the valence band's top", "reaction": "N_O(+3) + N_O(+3) + 3 e⁻ → N_O–N_O(+3)", "doubt": "Undecided, since in HSE06 it would move by +1.2 eV with the rearranged states that aren't counted.", "binding_eV": {"HSE06": 2.26}}, {"fermi_level": "mid-gap", "reaction": "N_O(0) + N_O(0) → N_O–N_O(+2) + 2 e⁻", "binding_eV": {"HSE06": 1.88}}, {"fermi_level": "the conduction band's bottom", "reaction": "N_O(-1) + N_O(-1) → N_O–N_O(-2)", "binding_eV": {"HSE06": -0.47}}], "between_neutral_defects_in_HSE06": {"binding_eV": {"HSE06": 0.16}, "with_their_carriers_in_the_crystal": []}, "further_apart_in_r2SCAN": {"charge": -2, "about": "Some pairings beyond nearest neighbours, on the nearest pair's kinds of site, each relaxed once at its spin, with no search. A negative energy means that it's bound more strongly.", "pairings": [{"sites_apart_Å": 4.56, "energy_above_the_nearest_pair_eV": {"r2SCAN": -0.14}}, {"sites_apart_Å": 4.56, "energy_above_the_nearest_pair_eV": {"r2SCAN": -0.13}}, {"sites_apart_Å": 4.56, "energy_above_the_nearest_pair_eV": {"r2SCAN": -0.12}}]}}, "stable_charges_in_HSE06": [3, 2, -1, -2], "charge_transition_levels": [{"transition": "(+3/+2)", "above_valence_band_eV": {"HSE06": 0.8, "PBE0": 1.17, "r2SCAN": -0.22, "r2SCAN_in_the_large_cell": -0.21}, "below_conduction_band_in_HSE06_eV": 1.73}, {"transition": "(+2/-1)", "above_valence_band_eV": {"HSE06": 1.8, "PBE0": 2.18, "r2SCAN": 0.76, "r2SCAN_in_the_large_cell": 0.77}, "below_conduction_band_in_HSE06_eV": 0.73}, {"transition": "(-1/-2)", "above_valence_band_eV": {"HSE06": 2.26, "PBE0": 2.62, "r2SCAN": 1.5, "r2SCAN_in_the_large_cell": 1.47}, "below_conduction_band_in_HSE06_eV": 0.28}], "levels_of_metastable_charges_between": [{"transition": "(+2/+1)", "above_valence_band_eV": {"HSE06": 1.82, "PBE0": 2.2, "r2SCAN": 0.87, "r2SCAN_in_the_large_cell": 0.87}, "below_conduction_band_in_HSE06_eV": 0.71}, {"transition": "(+1/0)", "above_valence_band_eV": {"HSE06": 2.43, "r2SCAN": 1.01}, "below_conduction_band_in_HSE06_eV": 0.1}, {"transition": "(0/-1)", "above_valence_band_eV": {"HSE06": 1.16, "r2SCAN": 0.4}, "below_conduction_band_in_HSE06_eV": 1.37}], "parts_alone": {"N_O": {"stable_charges_in_HSE06": [3, 0, -1], "charge_transition_levels": [{"transition": "(+3/0)", "above_valence_band_eV": {"HSE06": 0.49, "PBE0": 0.86, "r2SCAN": -0.55, "r2SCAN_in_the_large_cell": -0.56}, "below_conduction_band_in_HSE06_eV": 2.04}, {"transition": "(0/-1)", "above_valence_band_eV": {"HSE06": 1.39, "PBE0": 1.76, "r2SCAN": 0.65, "r2SCAN_in_the_large_cell": 0.64}, "below_conduction_band_in_HSE06_eV": 1.14}], "levels_of_metastable_charges_between": [{"transition": "(+3/+2)", "above_valence_band_eV": {"HSE06": 0.79, "PBE0": 1.16}, "below_conduction_band_in_HSE06_eV": 1.74}, {"transition": "(+2/+1)", "above_valence_band_eV": {"HSE06": 0.33, "PBE0": 0.7}, "below_conduction_band_in_HSE06_eV": 2.2}, {"transition": "(+1/0)", "above_valence_band_eV": {"HSE06": 0.35, "PBE0": 0.72, "r2SCAN": -0.1, "r2SCAN_in_the_large_cell": -0.1}, "below_conduction_band_in_HSE06_eV": 2.18}]}}, "states": [{"method": "HSE06", "charge": 4, "stable_for_fermi_levels_eV": null, "net_spin_μB": 0, "structure": "One N lies between the sites, with 1 N at 1.22 Å, 1 O at 1.36 Å and 1 Zn at 2.05 Å. One N lies between the sites, with 1 N at 1.22 Å, 2 Zn at 1.99 to 2.07 Å and 1 O at 2.17 Å. A 4-fold site of O is empty, 1.87 Å from the N and 1.84 Å from the N. A 4-fold site of O is empty, 2.61 Å from the N and 1.54 Å from the N. The two empty sites are 3.21 Å apart. Those two atoms are 1.22 Å apart. Of the host's other atoms, these have drawn apart: O–Zn from 1.98 to 2.82 Å.", "energy_eV": {"HSE06": 367.073}, "of_which_Kumagai_Oba_correction_eV": 2.699}, {"method": "HSE06", "charge": 3, "stable_for_fermi_levels_eV": [0.0, 0.8], "net_spin_μB": 1, "structure": "One N lies between the sites, with 1 N at 1.17 Å and 2 Zn at 2.05 to 2.47 Å. One N lies on a 4-fold site of O, with 1 N at 1.17 Å and 4 Zn at 2.28 to 2.62 Å. A 4-fold site of O is empty, 1.92 Å from the N and 3.09 Å from the N. Those two atoms are 1.17 Å apart. Its largest moments, in μB, are 0.42 on N and 0.36 on N.", "energy_eV": {"HSE06": 366.593}, "of_which_Kumagai_Oba_correction_eV": 1.6, "nearest_atoms": ["N 0.02 0.11 -0.23", "N -0.04 0.91 -1.09", "Zn 0.03 -1.71 -1.18", "Zn -1.93 2.05 -0.54", "Zn 0.01 1.23 1.98", "Zn 0.02 0.82 -3.45", "Zn 1.99 2.04 -0.53", "Zn -1.97 -2.19 2.08", "Zn 2.01 -2.19 2.08"], "next_state_found": {"method": "HSE06", "higher_by_eV": {"HSE06": 0.03}, "net_spin_μB": 1, "structure": "One N lies 0.32 Å from a 4-fold site of O, with 1 N at 1.17 Å and 4 Zn at 2.25 to 2.68 Å. One N lies between the sites, with 1 N at 1.17 Å and 2 Zn at 2.14 to 2.18 Å. A 4-fold site of O is empty, 3.24 Å from the N and 2.13 Å from the N. Those two atoms are 1.17 Å apart. Of the host's other atoms, these have drawn together: O–Zn from 3.23 to 2.22 Å. Its largest moments, in μB, are 0.52 on N and 0.29 on N."}}, {"method": "HSE06", "charge": 2, "stable_for_fermi_levels_eV": [0.8, 1.8], "net_spin_μB": 0, "structure": "One N lies on a 4-fold site of O, with 1 N at 1.09 Å and 3 Zn at 2.24 to 2.78 Å. One N lies 0.82 Å from a 4-fold site of O, with 1 N at 1.09 Å, 4 Zn at 2.37 to 3.05 Å and 4 O at 2.75 to 2.81 Å. A 4-fold site of O is empty, 3.13 Å from the N and 3.56 Å from the N. Those two atoms are 1.09 Å apart. Of the host's other atoms, these have drawn together: Zn–Zn from 3.21 to 2.61 Å, Zn–Zn from 3.21 to 2.61 Å and Zn–O from 3.23 to 2.25 Å.", "energy_eV": {"HSE06": 367.39}, "of_which_Kumagai_Oba_correction_eV": 0.746, "nearest_atoms": ["N -0.36 0.73 -0.61", "N 0.45 0.42 -1.27", "Zn -0.10 -1.66 0.46", "Zn -0.10 0.57 2.45", "Zn 1.47 -2.06 2.52", "Zn -1.66 -2.06 2.52", "Zn -2.14 1.89 0.10", "Zn -0.07 0.72 -3.56", "Zn 2.04 1.94 0.11", "O -0.10 -1.20 -3.43", "O 1.58 1.69 -3.44"]}, {"method": "HSE06", "charge": 1, "stable_for_fermi_levels_eV": null, "net_spin_μB": 1, "structure": "One N lies 0.61 Å from a 4-fold site of O, with 1 N at 1.17 Å and 2 Zn at 2.10 to 2.12 Å. One N lies 0.57 Å from a 4-fold site of O, with 1 N at 1.17 Å and 2 Zn at 2.10 to 2.16 Å. A 4-fold site of O is empty, 2.78 Å from the N and 3.60 Å from the N. Those two atoms are 1.17 Å apart. Of the host's other atoms, these have drawn together: Zn–Zn from 3.24 to 2.57 Å. Its largest moments, in μB, are 0.43 on N and 0.35 on N.", "energy_eV": {"HSE06": 369.21}, "of_which_Kumagai_Oba_correction_eV": 0.205}, {"method": "HSE06", "charge": 0, "stable_for_fermi_levels_eV": null, "net_spin_μB": 2, "structure": "One N lies on a 4-fold site of O, with 4 Zn at 1.96 to 2.08 Å. One N lies on a 4-fold site of O, with 4 Zn at 1.94 to 2.00 Å. Those two atoms are 3.07 Å apart. Its largest moments, in μB, are 0.85 on N and 0.63 on N.", "energy_eV": {"HSE06": 371.642}, "of_which_Kumagai_Oba_correction_eV": 0}, {"method": "HSE06", "charge": -1, "stable_for_fermi_levels_eV": [1.8, 2.26], "net_spin_μB": 1, "structure": "One N lies on a 4-fold site of O, with 4 Zn at 1.93 to 1.96 Å. One N lies on a 4-fold site of O, with 4 Zn at 1.93 to 1.96 Å. Those two atoms are 3.10 Å apart. Its largest moments, in μB, are 0.40 on N and 0.39 on N.", "energy_eV": {"HSE06": 372.799}, "of_which_Kumagai_Oba_correction_eV": 0.174, "nearest_atoms": ["N -0.79 -0.46 1.26", "N 0.79 0.46 -1.26", "Zn 2.38 -0.46 -0.66", "Zn 0.79 2.29 -0.66", "Zn 0.80 0.46 1.88", "Zn -0.78 -2.30 1.85", "Zn -2.38 0.47 1.85", "Zn -0.83 -0.48 -0.70", "Zn 0.75 0.43 -3.22"]}, {"method": "HSE06", "charge": -2, "stable_for_fermi_levels_eV": [2.26, 2.53], "net_spin_μB": 0, "structure": "One N lies on a 4-fold site of O, with 4 Zn at 1.89 to 1.93 Å. One N lies on a 4-fold site of O, with 4 Zn at 1.89 to 1.93 Å. Those two atoms are 3.31 Å apart.", "energy_eV": {"HSE06": 375.055}, "of_which_Kumagai_Oba_correction_eV": 0.706, "nearest_atoms": ["N -0.83 1.43 0.00", "N 0.83 -1.43 0.00", "Zn -2.38 2.33 0.60", "Zn 0.82 -3.23 0.60", "Zn 0.77 2.30 0.58", "Zn 2.37 -0.47 0.57", "Zn 0.81 -1.38 -1.92", "Zn -0.79 1.39 -1.91", "Zn -0.72 -0.41 0.56"]}], "search": {"charges_tried": [-4, -3, -2, -1, 0, 1, 2, 3, 4], "r2SCAN_relaxations_in_the_small_cell": 517, "r2SCAN_relaxations_in_the_main_cell": 51, "HSE06_relaxations": 36}, "host_crystal": {"lattice": "relaxed in r²SCAN", "primitive_cell_Å": ["3.2351 0.0000 0.0000", "-1.6176 2.8017 0.0000", "0.0000 0.0000 5.2112"], "atoms_Å": ["Zn 0.0000 1.8678 5.2096", "Zn 1.6176 0.9339 2.6040", "O 0.0000 1.8678 1.9767", "O 1.6176 0.9339 4.5823"], "static_permittivity_in_r2SCAN_xx_yy_zz": [8.8, 8.8, 9.7], "supercells": {"small": {"atoms": 72, "nearest_image_Å": 10}, "main": {"atoms": 140, "nearest_image_Å": 12.4, "matrix": [[2, 4, -1], [1, -3, -1], [-4, -3, -1]], "k_point": [0.23, -0.23, 0.25]}, "large": {"atoms": 280, "nearest_image_Å": 16}}}, "notes_on_the_results": {"notes_with_values_in_HSE06_unless_they_name_another_method": ["N_O–N_O(+3) has a state in which atoms of the host have joined or left their sites, which isn't counted, whether the host or a guest holds the further holes. It would lie under the less positive charges for a Fermi level below 0.98 eV. The state that is given lies 0.19 eV above it.", "N_O–N_O(+4) has a state in which atoms of the host have joined or left their sites, which isn't counted, whether the host or a guest holds the further holes. It would lie under the less positive charges for a Fermi level below 1.00 eV.", "N_O(+3) has more of the host's atoms off their sites than at -1, so its further carriers may be held by the rearranged host as much as by the defect."]}, "run_times": ["search of many r²SCAN relaxations, four at a time, in the small cell, 10 runs (72 atoms): 483 to 1,645 s each on 16 vCPUs (AMD EPYC).", "r²SCAN relaxation, in the main cell, 56 runs: 40 to 448 s each on 8 vCPUs (AMD EPYC, Intel Xeon).", "HSE06 band edges, in the primitive cell (4 atoms): 8 s on 32 vCPUs (AMD EPYC).", "r²SCAN band edges, in the primitive cell, 2 runs (4 atoms): 5 to 10 s each on 32 vCPUs (AMD EPYC).", "HSE06 relaxation, in the main cell, 36 runs: 5 to 26 s each on one H100.", "HSE06 relaxation, in the main cell: 225 s on 16 vCPUs (AMD EPYC).", "r²SCAN relaxation, in the large cell: 57 s on 32 vCPUs (AMD EPYC).", "r²SCAN relaxation, in the large cell, 5 runs: 5 to 11 s each on one H100.", "PBE0 relaxation, in the main cell, 6 runs: 5 to 12 s each on one H100.", "PBE0 band edges, in the primitive cell (4 atoms): 7 s on 32 vCPUs (AMD EPYC)."]}